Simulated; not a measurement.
{"material": "amorphous Al₀.₆Hf₀.₄O₁.₇ on GaP", "family": "amorphous insulators on silicon, germanium and other cubic channels", "design": {"channel": "GaP", "host": "Al", "guest": "Hf", "share": 0.4, "nitrogen": 0}, "what": "one cell of amorphous Al₀.₆Hf₀.₄O₁.₇", "formula": "Al24Hf16O68", "method": "Quenched from the melt with the learned potential PET-MAD, which also gave the vibrations, and relaxed with its cell in r²SCAN (our DFT code). The gap with vibrations is from one snapshot, so its difference from the gap at rest is noisy. A gap is at Γ. It passes over one filled level for every 20 anions, and up to as many empty ones that are spread over fewer than ten atoms. The optical permittivity is from r²SCAN in VASP.", "check_against_measurements": {"summary": "This method failed its check, against internal photoemission from one group on 12 channels and photoemission from seven groups on silicon. Between channels, a change in the insulator's conduction edge over the channel's valence edge was 0.68 eV off (root mean square), where 0.5 was allowed and predicting no change gives 0.70. A change of insulator was 0.69 eV off for electrons, against 0.64, and 0.87 for holes, against 0.92. Without silica, both were about twice as far off as predicting no change. Against internal photoemission, the conduction edges of insulators other than silica lay 0.5 eV too low on silicon, on average, and 0.5 eV too high on germanium. Barriers for holes were 0.7 eV too high on average, and Al₂O₃'s and HfO₂'s on silicon 0.9 to 2.3 eV too high. Nine of the alloy channels weren't compared, SiGe among them. The channel's gap, which the barrier for electrons subtracts, is unchecked, as are the density, the permittivity and the bonds.", "properties": {}}, "caveats": ["By our own rule, a cell is partly crystallised if its cations' strongest Bragg peak is over half a perfect crystal's. Glassy ones have 0.15 to 0.4 of it, and some lie between.", "The hybrid's gaps of these glasses can miss those of real films by about 2 eV either way. Silica's is 9.9 eV against a measured 8.9 (Afanas'ev and Stesmans, 2000)."], "quench_ps": 14.1, "partly_crystallised": false, "density_g_cm3": 5.758, "optical_permittivity_zz": 3.24, "gap_ev": {"r2scan": 4.728, "hse06": 5.533, "dielectric_dependent_pbe0": 6.875, "dielectric_dependent_pbe0_with_vibrations": 6.473}, "cations": {"Al": {"anions_around": 4.292, "median_bond_angstrom": 1.798}, "Hf": {"anions_around": 6.562, "median_bond_angstrom": 2.111}}, "largest_force_left_ev_angstrom": 0.042, "structure_from_learned_potential": {"lattice_angstrom": [[10.991, 0.0, 0.0], [0.0, 10.991, 0.0], [0.0, 0.0, 10.991]], "sites_fractional": [["O", 0.6467, 0.678, 0.2312], ["O", 0.2808, 0.7656, 0.7699], ["O", 0.7414, 0.2036, 0.5826], ["O", 0.6097, 0.9653, 0.6046], ["O", 0.2254, 0.2008, 0.9152], ["O", 0.2863, 0.6353, 0.3197], ["Hf", 0.4144, 0.8087, 0.9365], ["Hf", 0.9769, 0.4885, 0.8195], ["Al", 0.6464, 0.859, 0.72], ["O", 0.8391, 0.8115, 0.2365], ["Al", 0.4878, 0.0375, 0.7014], ["O", 0.5343, 0.2797, 0.0218], ["O", 0.0709, 0.3213, 0.7467], ["Hf", 0.1504, 0.4051, 0.5913], ["Hf", 0.1299, 0.0471, 0.9703], ["O", 0.9507, 0.4265, 0.9897], ["Al", 0.2339, 0.3389, 0.8289], ["Hf", 0.3459, 0.2551, 0.0651], ["O", 0.0235, 0.6583, 0.9334], ["O", 0.6261, 0.4492, 0.8388], ["Al", 0.1414, 0.0425, 0.289], ["Al", 0.2551, 0.7222, 0.185], ["Al", 0.4631, 0.303, 0.3179], ["O", 0.9552, 0.352, 0.2156], ["O", 0.9597, 0.949, 0.9628], ["O", 0.2988, 0.6788, 0.0367], ["Al", 0.1642, 0.5854, 0.4089], ["O", 0.0933, 0.7296, 0.1779], ["O", 0.8492, 0.3678, 0.7186], ["O", 0.0354, 0.9246, 0.3394], ["Al", 0.5639, 0.1283, 0.9681], ["O", 0.3218, 0.0251, 0.6784], ["O", 0.0223, 0.1468, 0.3313], ["O", 0.7669, 0.7644, 0.4791], ["Hf", 0.9434, 0.2248, 0.6359], ["O", 0.4806, 0.8694, 0.0894], ["Al", 0.2503, 0.536, 0.976], ["O", 0.7931, 0.8986, 0.7705], ["O", 0.5635, 0.1463, 0.8029], ["Al", 0.379, 0.7607, 0.3947], ["O", 0.2606, 0.9306, 0.9196], ["O", 0.9777, 0.8121, 0.6716], ["O", 0.8631, 0.6267, 0.7657], ["Hf", 0.68, 0.8424, 0.338], ["Al", 0.0548, 0.3333, 0.0859], ["Al", 0.6412, 0.6552, 0.519], ["Al", 0.9393, 0.9683, 0.7037], ["O", 0.0281, 0.5334, 0.628], ["O", 0.2641, 0.0589, 0.3898], ["O", 0.3584, 0.3166, 0.4452], ["Hf", 0.2949, 0.1511, 0.5357], ["O", 0.7763, 0.0079, 0.3861], ["Al", 0.2296, 0.9189, 0.7601], ["Hf", 0.438, 0.4357, 0.5641], ["O", 0.1207, 0.2284, 0.5424], ["O", 0.4197, 0.0844, 0.0249], ["O", 0.1897, 0.2757, 0.1524], ["O", 0.6052, 0.2623, 0.388], ["O", 0.3254, 0.8445, 0.2667], ["O", 0.4781, 0.4317, 0.2292], ["O", 0.3368, 0.4032, 0.9488], ["O", 0.7687, 0.5491, 0.5459], ["Al", 0.0325, 0.6072, 0.0824], ["Al", 0.5659, 0.5908, 0.7861], ["O", 0.9473, 0.0485, 0.5634], ["O", 0.6912, 0.0529, 0.0248], ["O", 0.7498, 0.2705, 0.931], ["O", 0.5376, 0.7544, 0.4282], ["O", 0.7708, 0.7406, 0.9871], ["Hf", 0.8468, 0.1037, 0.9571], ["O", 0.1157, 0.4312, 0.4044], ["Al", 0.6075, 0.5186, 0.251], ["Hf", 0.4091, 0.9973, 0.1945], ["O", 0.3097, 0.7836, 0.5304], ["O", 0.7456, 0.4504, 0.3128], ["Hf", 0.6888, 0.2836, 0.7538], ["O", 0.5146, 0.6671, 0.9094], ["O", 0.592, 0.3733, 0.6244], ["O", 0.4352, 0.5734, 0.6875], ["O", 0.6969, 0.4783, 0.0999], ["Hf", 0.6279, 0.0954, 0.4686], ["O", 0.9068, 0.3195, 0.4727], ["O", 0.4121, 0.184, 0.2301], ["Al", 0.7744, 0.6989, 0.1355], ["O", 0.1714, 0.497, 0.8348], ["Hf", 0.911, 0.6685, 0.5829], ["O", 0.476, 0.1411, 0.5659], ["O", 0.897, 0.5962, 0.1665], ["O", 0.9976, 0.1817, 0.0269], ["O", 0.5582, 0.5221, 0.448], ["O", 0.0898, 0.9986, 0.7715], ["Al", 0.0198, 0.3079, 0.3557], ["Al", 0.9895, 0.7784, 0.2928], ["Hf", 0.7284, 0.3824, 0.4824], ["Al", 0.9325, 0.031, 0.4064], ["O", 0.6291, 0.7022, 0.6788], ["Al", 0.6443, 0.3853, 0.9855], ["O", 0.2028, 0.0195, 0.1435], ["O", 0.0272, 0.677, 0.4177], ["O", 0.5147, 0.9064, 0.8053], ["O", 0.3065, 0.3348, 0.6789], ["O", 0.1447, 0.4967, 0.0923], ["Hf", 0.8973, 0.778, 0.8751], ["Al", 0.3163, 0.6785, 0.6449], ["O", 0.5504, 0.9842, 0.3265], ["Al", 0.8362, 0.4485, 0.1785], ["O", 0.8755, 0.1188, 0.7752], ["O", 0.2594, 0.5517, 0.5468]]}, "structure_after_r2scan": {"lattice_angstrom": [[10.865, -0.023, -0.378], [-0.023, 11.043, -0.106], [-0.378, -0.106, 11.051]], "sites_fractional": [["O", 0.6388, 0.6664, 0.2159], ["O", 0.2805, 0.7733, 0.764], ["O", 0.7427, 0.2019, 0.584], ["O", 0.6103, 0.9662, 0.607], ["O", 0.2273, 0.2086, 0.9184], ["O", 0.2788, 0.6347, 0.3241], ["Hf", 0.4286, 0.8139, 0.9424], ["Hf", 0.9813, 0.4924, 0.8147], ["Al", 0.6451, 0.8616, 0.723], ["O", 0.8301, 0.803, 0.2345], ["Al", 0.4879, 0.0381, 0.6967], ["O", 0.5408, 0.2779, 0.0175], ["O", 0.0757, 0.3231, 0.7433], ["Hf", 0.1481, 0.4132, 0.5943], ["Hf", 0.1377, 0.0502, 0.9673], ["O", 0.9871, 0.4333, 0.9961], ["Al", 0.238, 0.3434, 0.8325], ["Hf", 0.3538, 0.2686, 0.0737], ["O", 0.0278, 0.6515, 0.935], ["O", 0.6367, 0.4509, 0.8404], ["Al", 0.1328, 0.0338, 0.2885], ["Al", 0.2439, 0.6985, 0.1733], ["Al", 0.4541, 0.3033, 0.3273], ["O", 0.9496, 0.3417, 0.2193], ["O", 0.9721, 0.9431, 0.9576], ["O", 0.3169, 0.6938, 0.0278], ["Al", 0.1597, 0.5852, 0.4078], ["O", 0.0809, 0.7321, 0.1732], ["O", 0.8504, 0.369, 0.7152], ["O", 0.0305, 0.9194, 0.3411], ["Al", 0.5576, 0.1256, 0.9668], ["O", 0.3191, 0.0325, 0.679], ["O", 0.0129, 0.1388, 0.3275], ["O", 0.7634, 0.762, 0.472], ["Hf", 0.9437, 0.2242, 0.6333], ["O", 0.4997, 0.8807, 0.0971], ["Al", 0.2609, 0.5492, 0.9733], ["O", 0.7924, 0.9094, 0.7855], ["O", 0.5634, 0.1474, 0.8027], ["Al", 0.3742, 0.7614, 0.3869], ["O", 0.2703, 0.9355, 0.9218], ["O", 0.9689, 0.8162, 0.6769], ["O", 0.8644, 0.6285, 0.7604], ["Hf", 0.6705, 0.8371, 0.3255], ["Al", 0.0403, 0.3107, 0.0899], ["Al", 0.6367, 0.6569, 0.5148], ["Al", 0.9382, 0.9719, 0.7057], ["O", 0.0236, 0.5354, 0.6311], ["O", 0.2566, 0.0572, 0.3951], ["O", 0.3531, 0.3197, 0.4487], ["Hf", 0.2911, 0.1559, 0.5372], ["O", 0.7693, 0.0016, 0.3841], ["Al", 0.2342, 0.9262, 0.7615], ["Hf", 0.4355, 0.4405, 0.5728], ["O", 0.1128, 0.2383, 0.5291], ["O", 0.4172, 0.092, 0.0314], ["O", 0.1908, 0.2922, 0.1451], ["O", 0.5997, 0.2596, 0.394], ["O", 0.3233, 0.8346, 0.2507], ["O", 0.4679, 0.418, 0.221], ["O", 0.3434, 0.4129, 0.9552], ["O", 0.7652, 0.5517, 0.546], ["Al", 0.0308, 0.5889, 0.0807], ["Al", 0.5796, 0.5963, 0.7902], ["O", 0.948, 0.0469, 0.563], ["O", 0.6906, 0.05, 0.018], ["O", 0.7612, 0.2667, 0.9308], ["O", 0.5365, 0.7486, 0.4131], ["O", 0.7836, 0.7322, 0.9857], ["Hf", 0.842, 0.0843, 0.9452], ["O", 0.1061, 0.4338, 0.4068], ["Al", 0.5994, 0.5095, 0.2311], ["Hf", 0.4006, 0.9959, 0.1927], ["O", 0.3282, 0.7877, 0.5287], ["O", 0.7318, 0.4505, 0.3205], ["Hf", 0.6948, 0.2777, 0.7536], ["O", 0.5364, 0.6796, 0.9106], ["O", 0.5911, 0.3683, 0.6275], ["O", 0.4381, 0.5776, 0.697], ["O", 0.6981, 0.4683, 0.1026], ["Hf", 0.6241, 0.0899, 0.469], ["O", 0.898, 0.3163, 0.4709], ["O", 0.4051, 0.1817, 0.2375], ["Al", 0.7702, 0.687, 0.1303], ["O", 0.177, 0.5023, 0.832], ["Hf", 0.9085, 0.6722, 0.5786], ["O", 0.4741, 0.1383, 0.5625], ["O", 0.8978, 0.5852, 0.17], ["O", 0.9925, 0.1691, 0.0251], ["O", 0.5444, 0.5205, 0.4592], ["O", 0.0932, 0.0065, 0.7719], ["Al", 0.0179, 0.2975, 0.368], ["Al", 0.986, 0.7731, 0.2886], ["Hf", 0.7216, 0.382, 0.4909], ["Al", 0.9283, 0.0249, 0.4052], ["O", 0.6311, 0.706, 0.6765], ["Al", 0.6532, 0.377, 0.9802], ["O", 0.197, 0.0225, 0.147], ["O", 0.0232, 0.6771, 0.4185], ["O", 0.5154, 0.9107, 0.8026], ["O", 0.3066, 0.3379, 0.6829], ["O", 0.1841, 0.5442, 0.1096], ["Hf", 0.9044, 0.7749, 0.8771], ["Al", 0.3242, 0.6873, 0.6436], ["O", 0.5395, 0.9805, 0.3319], ["Al", 0.832, 0.4461, 0.2038], ["O", 0.8756, 0.1227, 0.7703], ["O", 0.2546, 0.5589, 0.5511]]}, "run_times": ["r²SCAN and HSE06 on the channel's crystal in our DFT code (8 atoms): 15 s on 16 vCPUs (AMD EPYC).", "melt, quench and vibrations of the glass with PET-MAD, 6 runs (108 atoms): 1,012 to 2,528 s each on 4 vCPUs (AMD EPYC, Intel Xeon).", "r²SCAN relaxation of the glass in our DFT code, 6 runs (108 atoms): 90 to 277 s each on 16 vCPUs (AMD EPYC, Intel Xeon).", "levels of the glass in our DFT code, once with HSE06 and twice with dielectric-dependent PBE0, 6 runs (108 atoms): 257 to 540 s each on 16 vCPUs (AMD EPYC, Intel Xeon).", "melt and quench of the insulator on the channel with PET-MAD, 10 runs (235 atoms): 700 to 1,082 s each on 16 vCPUs (AMD EPYC, Intel Xeon).", "r²SCAN relaxation of the stack in our DFT code, 10 runs (235 atoms): 134 to 686 s each on 16 vCPUs (AMD EPYC, Intel Xeon)."]}